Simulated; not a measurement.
{"formula": "LaPt2Ga2", "space_group": "I4/mmm", "property": "orbital make-up of the electronic states", "method": {"name": "r²SCAN, with Löwdin's projections of the states", "program": "our DFT code", "known_error": "In our tests on 61 crystals, our DFT code and VASP agreed within 0.05 eV on a centre and 1 point on a share nine times in ten, but another choice of orbitals often changes a share by 10 to 60% of itself, and typically moves a centre by 0.1 eV, or by 0.3 for an early metal's d and 0.7 for a metal's p."}, "notes": ["Our DFT code projects the states on free atoms' orbitals, made orthogonal by Löwdin's method, and our own script averages over energy, so counts and shares are approximate.", "A shell's centre is the mean energy of the middle 80% of its filled states, over all its element's atoms, and its marks are the means around their 10% and 90% points. Its count includes its share of the bonds, so a formally empty shell has one too.", "Energies are from the Fermi level, and states are counted down to −12 eV, or −17 for La 5d, Ga 4s and Ga 4p. A shell may have gaps between its marks, so its centre is a mean and needn't be a level. Weight in a distant band can pull a mark far out, and the centre too.", "Densities of states are of both spins, and are converged to about 5%, except beside narrow peaks and in dips. Those at the Fermi level are averaged over about 0.1 eV, so beside a steep edge they take in its tail.", "The rest of the states lies in shells that aren't named, such as most elements' outer s, or in no orbital, as between the atoms. Most metals' empty p shells aren't projected on, so their neighbours' counts and shares take in part of that weight.", "The d shell of La is wide enough to take in part of the neighbours' states, so its weight in the filled states and at the Fermi level can be too high.", "The f shell of La is empty in the free atom, so its count is mixed in from other states, and its weight in the filled states and at the Fermi level depends much on the projection.", "These states are calculated without spin–orbit coupling, which would split Pt 5d."], "caution": "The crystal's structure or ground state is in some doubt; see the notes after the results.", "structure": {"cell": {"a": 4.287, "c": 10.796}, "sites": [["La", "2a", 0, 0, 0], ["Pt", "4e", 0, 0, 0.3752], ["Ga", "4d", 0, 0.5, 0.25]], "relaxed_in": "r²SCAN", "starting_structure": "a calculated one from the Alexandria database"}, "values": {"filled_shells": {"La 5d": {"electrons_per_atom": 1.9, "centre_eV": -2.73, "lower_mark_eV": -6.6, "upper_mark_eV": -0.3}, "La 4f": {"electrons_per_atom": 0.2, "centre_eV": -1.93, "lower_mark_eV": -4.8, "upper_mark_eV": -0.1}, "Pt 5d": {"electrons_per_atom": 8.9, "centre_eV": -3.59, "lower_mark_eV": -5.1, "upper_mark_eV": -1.9}, "Ga 4s": {"electrons_per_atom": 1.1, "centre_eV": -6.83, "lower_mark_eV": -9.3, "upper_mark_eV": -1.6}, "Ga 4p": {"electrons_per_atom": 2.1, "centre_eV": -3.52, "lower_mark_eV": -7.5, "upper_mark_eV": -0.4}}, "states_at_the_fermi_level_per_eV_per_atom": 0.61, "mean_states_per_eV_per_atom_in_ranges_from_the_fermi_level": {"−1.5 to 0 eV": 0.52, "−0.3 to 0 eV": 0.63, "0 to 0.3 eV": 0.56, "0 to 1.5 eV": 0.46}, "shares_at_the_fermi_level_percent": {"Ga 4p": 36, "La 5d": 26, "Pt 5d": 20, "Ga 4s": 4, "La 4f": 4, "the rest": 10}, "states_at_the_fermi_level_per_eV_per_atom_of_its_element": {"La 5d": 0.79, "La 4f": 0.13, "Pt 5d": 0.3, "Ga 4s": 0.064, "Ga 4p": 0.55}}, "ground_state": {"method": "r²SCAN", "program": "our DFT code", "energy_above_hull_meV_per_atom": 29, "magnetic_order": "none"}, "notes_on_the_results": {"notes": ["Within 1.5 eV of the Fermi level the density of states, per eV and atom and averaged over about 0.1 eV, is highest (0.64) at −0.15 eV. Within 1.5 eV of the Fermi level it is lowest (0.38) at the lower end of that range.", "The remaining notes are on the crystal's structure and ground state.", "The crystal lies 29 meV per atom above another structure of this formula, one built by analogy with a form of LaPd₂Ga₂, in space group P4/nmm."]}, "run_times": {"this_property": ["Our DFT code, r²SCAN single point with density of states (5 atoms, 9×9×9 k-mesh, 17×17×17 k-mesh for the density of states): 37 s on 4 vCPUs (AMD EPYC)."]}}